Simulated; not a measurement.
{"formula": "CeNbO4", "space_group": "I4_1/a", "property": "refractive index and optical absorption", "method": {"name": "r²SCAN+U by independent particles, moved to HSE06's gap, without excitons, local fields, phonons or spin–orbit coupling", "program": "dft", "known_error": "We have no test on magnets, and in our tests on 54 other crystals with direct gaps over 1.2 eV, it missed the refractive index measured below the gap by 3% on average."}, "notes": ["Spin–orbit coupling, which is left out, splits a partly filled f shell, and may change the gap and this spectrum markedly.", "The onsets share the error of HSE06's gap. We have no test on such magnets, and in our tests on 44 magnetic insulators of 3d metals HSE06 missed the measured gap by 0.7 eV on average.", "Coordinates of k are in the reciprocal axes of the conventional cell.", "The remaining notes are on the crystal's structure and ground state.", "In our tests on UO₂, CeO₂ and CeF₃, the gap in r²SCAN+U was about 1 to 3 eV too narrow (against the measured gaps in Chen and Kaltsoyannis, J. Phys. Chem. C 126, 11426, 2022; Lukens et al., Chemical Science, 2023; and Itoh et al., Journal of Luminescence, 2009).", "r²SCAN+U can choose the wrong magnetic order, or give one to a crystal that really has none."], "caution": "Some of these results are doubtful; see the notes after them.", "values": {"refractive_index_at_long_wavelengths": 2.04, "electronic_permittivity": 4.17, "refractive_index_at_589_nm": 2.08, "refractive_index_at_589_nm_by_polarisation": {"across c": 2.1, "along c": 2.05}, "birefringence_at_long_wavelengths": 0.053, "birefringence_at_589_nm": 0.055, "abbe_number": 35, "onset_of_direct_absorption_at_1_per_μm_eV": 3.37, "onset_above_band_gap_eV": 0.13, "onset_of_direct_absorption_at_10_per_μm_eV": 6.47, "direct_absorption_at_589_nm_per_μm": 0, "efficiency_of_an_ideal_solar_cell_0.5_μm_thick_by_direct_absorption_percent": 1.5}, "measured": ["Measured on CeNbO4 (C2/c): electronic permittivity 4.38 (polycrystal, oscillator fit to infrared reflectivity)."], "structure": {"origin_choice": 2, "cell": {"a": 5.373, "c": 11.513}, "sites": [["Ce", "4a", 0, 0.25, 0.125], ["Nb", "4b", 0, 0.25, 0.625], ["O", "16f", 0.1646, 0.0059, 0.7113]], "relaxed_in": "r²SCAN+U (U = 1 eV on Ce)", "starting_structure": "a measured one from the Crystallography Open Database"}, "ground_state": {"method": "r²SCAN+U", "program": "dft", "energy_above_hull_meV_per_atom": 0, "magnetic_order": "ferromagnetic", "kind_of_order_is_decided_in_this_method": false}, "notes_on_the_results": {"notes": ["Every transition is moved up by 1.69 eV, which makes the least direct gap 3.36 eV, as in HSE06. The band gap in HSE06 is 3.25 eV, and without phonons nothing is absorbed between the two.", "The transition across r²SCAN+U's least direct gap, at a point near k = (0.31, 0.4, 0.05), is forbidden or nearly so: its Kane energy 2|p|²/m is under 0.01 eV. No transition at that point up to 3.0 eV higher has a mean Kane energy of 1 eV.", "The polarisations' onsets lie close together: their spread, from where one reaches 1 per μm to where all do, is 0.03 eV.", "Up to 10 eV, the mean ε₂, smoothed, has peaks of 0.39 at 4.1 eV and 6.1 at 7.4 eV.", "The shift exceeds the gap that it corrects, so the strength of the absorption near the edge is uncertain. Where that absorption is strong, the index is uncertain too, even at long wavelengths. In a magnet one shift for all transitions is crude, and those within an ion's own shell, which colour many such crystals, are missing. r²SCAN+U misplaces the f levels of Ce, so the transitions from or to them are unreliable.", "The remaining notes are on the crystal's structure and ground state.", "The magnetic order is undecided, since the lowest states are too close to rank with confidence.", "The gap depends on the order: in r²SCAN+U and on the same k-points, another state, with opposed spins and no net moment, has a gap that is 0.08 eV wider."]}, "run_times": {"this_property": ["HSE06 single point with band energies (12 atoms, 4×4×4 k-mesh, bands at 4 k-points, spin-polarised): 2.9 min on 16 vCPUs (AMD EPYC).", "r²SCAN+U single point with independent-particle optics (12 atoms, 256 k-points, 71 empty bands, spin-polarised): 13 min on 4 vCPUs (AMD EPYC).", "r²SCAN+U single point with independent-particle optics (12 atoms, 256 k-points, 1 k-point for the optics, 52 empty bands, spin-polarised): 22 s on 16 vCPUs (AMD EPYC).", "Together these used 1.7 vCPU-hours."]}}